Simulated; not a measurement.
{"material": "amorphous Y₀.₆Al₀.₄O₀.₉₁N₀.₃₉ on Si", "family": "amorphous insulators on silicon, germanium and other cubic channels", "design": {"channel": "Si", "host": "Y", "guest": "Al", "share": 0.4, "nitrogen": 0.3}, "what": "one cell of amorphous Y₀.₆Al₀.₄O₀.₉₁N₀.₃₉", "formula": "Al20Y30N20O45", "method": "Quenched from the melt with the learned potential PET-MAD, which also gave the vibrations, and relaxed with its cell in r²SCAN (our DFT code). The gap with vibrations is from one snapshot, so its difference from the gap at rest is noisy. A gap is at Γ. It passes over one filled level for every 20 anions, and up to as many empty ones that are spread over fewer than ten atoms. The optical permittivity is from r²SCAN in VASP.", "check_against_measurements": {"summary": "This method failed its check, against internal photoemission from one group on 12 channels and photoemission from seven groups on silicon. Between channels, a change in the insulator's conduction edge over the channel's valence edge was 0.68 eV off (root mean square), where 0.5 was allowed and predicting no change gives 0.70. A change of insulator was 0.69 eV off for electrons, against 0.64, and 0.87 for holes, against 0.92. Without silica, both were about twice as far off as predicting no change. Against internal photoemission, the conduction edges of insulators other than silica lay 0.5 eV too low on silicon, on average, and 0.5 eV too high on germanium. Barriers for holes were 0.7 eV too high on average, and Al₂O₃'s and HfO₂'s on silicon 0.9 to 2.3 eV too high. Nine of the alloy channels weren't compared, SiGe among them. The channel's gap, which the barrier for electrons subtracts, is unchecked, as are the density, the permittivity and the bonds.", "properties": {}}, "caveats": ["By our own rule, a cell is partly crystallised if its cations' strongest Bragg peak is over half a perfect crystal's. Glassy ones have 0.15 to 0.4 of it, and some lie between.", "The hybrid's gaps of these glasses can miss those of real films by about 2 eV either way. Silica's is 9.9 eV against a measured 8.9 (Afanas'ev and Stesmans, 2000)."], "quench_ps": 13.8, "partly_crystallised": false, "density_g_cm3": 4.451, "optical_permittivity_zz": 4.124, "gap_ev": {"r2scan": 3.174, "hse06": 3.969, "dielectric_dependent_pbe0": 4.636, "dielectric_dependent_pbe0_with_vibrations": 4.152}, "cations": {"Al": {"anions_around": 4.1, "median_bond_angstrom": 1.827}, "Y": {"anions_around": 6.233, "median_bond_angstrom": 2.333}}, "largest_force_left_ev_angstrom": 0.027, "structure_from_learned_potential": {"lattice_angstrom": [[11.661, 0.0, 0.0], [0.0, 11.661, 0.0], [0.0, 0.0, 11.661]], "sites_fractional": [["O", 0.8142, 0.9684, 0.4712], ["O", 0.6101, 0.8412, 0.0847], ["O", 0.2091, 0.3253, 0.9195], ["N", 0.2255, 0.4515, 0.1595], ["Al", 0.2391, 0.8503, 0.2975], ["O", 0.3719, 0.6195, 0.7469], ["O", 0.4271, 0.6032, 0.2893], ["Al", 0.5084, 0.574, 0.4171], ["Y", 0.8902, 0.5971, 0.9786], ["Al", 0.7462, 0.69, 0.4421], ["N", 0.2114, 0.0878, 0.8677], ["Al", 0.1012, 0.1186, 0.7554], ["Y", 0.1937, 0.6611, 0.8236], ["Y", 0.4782, 0.2747, 0.1345], ["Al", 0.4353, 0.9898, 0.6039], ["O", 0.2816, 0.2953, 0.5224], ["Al", 0.3312, 0.4815, 0.2704], ["Y", 0.7417, 0.1863, 0.1626], ["Al", 0.1635, 0.3632, 0.456], ["Al", 0.9674, 0.1933, 0.3831], ["O", 0.6518, 0.3444, 0.078], ["N", 0.8081, 0.4375, 0.8934], ["O", 0.6599, 0.5623, 0.3863], ["O", 0.9946, 0.8417, 0.603], ["Y", 0.9676, 0.857, 0.4146], ["Y", 0.5872, 0.3814, 0.676], ["O", 0.2687, 0.574, 0.9738], ["N", 0.1014, 0.2689, 0.3539], ["O", 0.3315, 0.179, 0.0567], ["N", 0.5778, 0.9798, 0.5386], ["O", 0.0522, 0.4187, 0.5464], ["Al", 0.1386, 0.5788, 0.0919], ["O", 0.4483, 0.388, 0.2753], ["Y", 0.4802, 0.5499, 0.8918], ["Y", 0.8764, 0.8184, 0.7452], ["O", 0.5405, 0.742, 0.8679], ["Y", 0.3154, 0.499, 0.6109], ["Y", 0.7758, 0.8221, 0.1728], ["N", 0.9041, 0.6533, 0.407], ["O", 0.4296, 0.0861, 0.7248], ["O", 0.476, 0.6931, 0.501], ["N", 0.9982, 0.2381, 0.7294], ["O", 0.407, 0.8608, 0.6791], ["N", 0.1566, 0.8054, 0.4228], ["Al", 0.5519, 0.9789, 0.0425], ["Y", 0.6983, 0.1234, 0.4569], ["O", 0.016, 0.0482, 0.3957], ["Y", 0.9691, 0.5876, 0.591], ["N", 0.204, 0.7277, 0.1852], ["N", 0.5941, 0.2688, 0.833], ["Y", 0.0121, 0.0418, 0.1797], ["Y", 0.9333, 0.0557, 0.611], ["Y", 0.4615, 0.2789, 0.4302], ["Y", 0.6193, 0.0969, 0.7423], ["O", 0.0316, 0.5638, 0.2125], ["Y", 0.5382, 0.7181, 0.6786], ["O", 0.5262, 0.5981, 0.0669], ["O", 0.797, 0.8064, 0.9301], ["N", 0.7256, 0.7509, 0.5903], ["O", 0.3269, 0.9788, 0.5036], ["Al", 0.6449, 0.8261, 0.931], ["Al", 0.8895, 0.5797, 0.2623], ["O", 0.4819, 0.4595, 0.514], ["Al", 0.785, 0.5155, 0.7576], ["O", 0.9099, 0.1957, 0.242], ["O", 0.5935, 0.2295, 0.5706], ["N", 0.9887, 0.9999, 0.8135], ["O", 0.8969, 0.6266, 0.7712], ["N", 0.6175, 0.9836, 0.9022], ["N", 0.7752, 0.9839, 0.7041], ["O", 0.0599, 0.6902, 0.0046], ["Y", 0.3901, 0.2497, 0.8416], ["O", 0.0665, 0.2023, 0.0636], ["Al", 0.9374, 0.3258, 0.6125], ["Y", 0.6439, 0.5164, 0.1757], ["Y", 0.1329, 0.6361, 0.3516], ["Y", 0.7646, 0.3869, 0.4239], ["N", 0.8702, 0.2267, 0.5016], ["O", 0.8116, 0.2093, 0.9685], ["Al", 0.7165, 0.9083, 0.5756], ["Y", 0.3564, 0.0367, 0.1874], ["O", 0.1894, 0.9933, 0.2567], ["Al", 0.1971, 0.1876, 0.9877], ["O", 0.2452, 0.4905, 0.4058], ["Al", 0.116, 0.9499, 0.8897], ["O", 0.1324, 0.0557, 0.6168], ["O", 0.5567, 0.0963, 0.1349], ["O", 0.0905, 0.9319, 0.038], ["Al", 0.0817, 0.7996, 0.1106], ["Y", 0.2099, 0.1094, 0.4315], ["O", 0.4064, 0.9252, 0.0321], ["Al", 0.706, 0.3208, 0.9319], ["O", 0.8572, 0.4303, 0.2723], ["N", 0.7953, 0.6304, 0.1463], ["Y", 0.8261, 0.0218, 0.9201], ["O", 0.8243, 0.0084, 0.1144], ["O", 0.4203, 0.3863, 0.9866], ["Y", 0.0385, 0.3573, 0.1928], ["O", 0.1528, 0.6201, 0.6419], ["Y", 0.969, 0.3154, 0.9074], ["O", 0.6891, 0.794, 0.3406], ["O", 0.0303, 0.4661, 0.014], ["O", 0.4072, 0.3945, 0.7348], ["Y", 0.3665, 0.9395, 0.8469], ["Y", 0.195, 0.8633, 0.6063], ["Al", 0.2763, 0.4252, 0.0129], ["N", 0.2032, 0.8425, 0.815], ["N", 0.822, 0.4435, 0.6205], ["O", 0.6309, 0.55, 0.7551], ["Y", 0.5155, 0.8485, 0.4038], ["O", 0.3715, 0.1578, 0.325], ["N", 0.3941, 0.866, 0.2685], ["N", 0.6526, 0.2532, 0.3272], ["O", 0.9724, 0.8426, 0.2137], ["Y", 0.4081, 0.7385, 0.1303]]}, "structure_after_r2scan": {"lattice_angstrom": [[11.361, -0.048, 0.105], [-0.048, 11.689, 0.0], [0.105, 0.0, 11.82]], "sites_fractional": [["O", 0.8176, 0.966, 0.4703], ["O", 0.6061, 0.8429, 0.0816], ["O", 0.2019, 0.3216, 0.9206], ["N", 0.2308, 0.4534, 0.1588], ["Al", 0.2397, 0.8469, 0.295], ["O", 0.369, 0.6185, 0.7484], ["O", 0.4388, 0.605, 0.2885], ["Al", 0.5094, 0.5713, 0.4199], ["Y", 0.8866, 0.5993, 0.9811], ["Al", 0.7455, 0.6902, 0.4389], ["N", 0.2131, 0.0873, 0.8664], ["Al", 0.1018, 0.1163, 0.756], ["Y", 0.185, 0.6589, 0.8243], ["Y", 0.4674, 0.2753, 0.133], ["Al", 0.4361, 0.9914, 0.6048], ["O", 0.2818, 0.2895, 0.5174], ["Al", 0.3374, 0.485, 0.2678], ["Y", 0.7383, 0.1899, 0.165], ["Al", 0.1667, 0.3641, 0.4534], ["Al", 0.9695, 0.194, 0.3849], ["O", 0.6475, 0.345, 0.0794], ["N", 0.8082, 0.4397, 0.8946], ["O", 0.6632, 0.5616, 0.388], ["O", 0.9962, 0.8408, 0.5997], ["Y", 0.9706, 0.8579, 0.4131], ["Y", 0.5923, 0.3811, 0.6754], ["O", 0.2666, 0.5721, 0.9702], ["N", 0.1035, 0.2726, 0.3504], ["O", 0.3232, 0.1766, 0.0601], ["N", 0.5805, 0.9782, 0.5393], ["O", 0.0554, 0.4223, 0.5454], ["Al", 0.1412, 0.5829, 0.0921], ["O", 0.4587, 0.3937, 0.2721], ["Y", 0.475, 0.5498, 0.892], ["Y", 0.887, 0.8265, 0.7523], ["O", 0.5301, 0.7505, 0.8674], ["Y", 0.3177, 0.5054, 0.6101], ["Y", 0.771, 0.8204, 0.175], ["N", 0.9068, 0.6525, 0.4036], ["O", 0.4304, 0.0823, 0.7266], ["O", 0.4609, 0.6809, 0.509], ["N", 0.9999, 0.2386, 0.7302], ["O", 0.4059, 0.8596, 0.6741], ["N", 0.1609, 0.7997, 0.4226], ["Al", 0.552, 0.9827, 0.0405], ["Y", 0.7012, 0.1211, 0.458], ["O", 0.0212, 0.0516, 0.4056], ["Y", 0.9661, 0.5933, 0.5904], ["N", 0.205, 0.7284, 0.1828], ["N", 0.5961, 0.2683, 0.8311], ["Y", 0.0099, 0.0423, 0.1801], ["Y", 0.9377, 0.0563, 0.6065], ["Y", 0.4668, 0.2799, 0.4263], ["Y", 0.6236, 0.0972, 0.7402], ["O", 0.032, 0.5627, 0.2109], ["Y", 0.5383, 0.7158, 0.6802], ["O", 0.5248, 0.5989, 0.0624], ["O", 0.7968, 0.8027, 0.9297], ["N", 0.7224, 0.747, 0.5846], ["O", 0.3329, 0.9771, 0.4994], ["Al", 0.6432, 0.8272, 0.9301], ["Al", 0.8865, 0.5777, 0.2613], ["O", 0.4889, 0.4539, 0.513], ["Al", 0.7869, 0.5176, 0.7614], ["O", 0.9069, 0.1896, 0.2494], ["O", 0.596, 0.2292, 0.5711], ["N", 0.9884, 0.9969, 0.8139], ["O", 0.9016, 0.6293, 0.7718], ["N", 0.6199, 0.9848, 0.9015], ["N", 0.7772, 0.9801, 0.701], ["O", 0.0587, 0.6935, 0.0071], ["Y", 0.3875, 0.249, 0.8374], ["O", 0.0591, 0.1999, 0.0641], ["Al", 0.9393, 0.3273, 0.615], ["Y", 0.6312, 0.5162, 0.1796], ["Y", 0.131, 0.6325, 0.351], ["Y", 0.7647, 0.3856, 0.4257], ["N", 0.8723, 0.2284, 0.505], ["O", 0.8116, 0.2126, 0.9707], ["Al", 0.719, 0.904, 0.5745], ["Y", 0.3557, 0.0364, 0.188], ["O", 0.1855, 0.9877, 0.2579], ["Al", 0.1921, 0.1832, 0.9869], ["O", 0.2516, 0.4908, 0.403], ["Al", 0.1172, 0.9505, 0.8913], ["O", 0.1386, 0.0538, 0.6197], ["O", 0.5553, 0.0998, 0.1313], ["O", 0.0903, 0.9343, 0.0382], ["Al", 0.0818, 0.8024, 0.1105], ["Y", 0.2144, 0.1116, 0.4342], ["O", 0.403, 0.9286, 0.0314], ["Al", 0.7042, 0.3221, 0.9342], ["O", 0.8587, 0.4276, 0.2731], ["N", 0.7912, 0.6301, 0.1489], ["Y", 0.8254, 0.0273, 0.9249], ["O", 0.8203, 0.0093, 0.1143], ["O", 0.417, 0.3835, 0.9818], ["Y", 0.0393, 0.3572, 0.1931], ["O", 0.1532, 0.625, 0.6417], ["Y", 0.9734, 0.3194, 0.9068], ["O", 0.6825, 0.7931, 0.3418], ["O", 0.0345, 0.4697, 0.0134], ["O", 0.404, 0.3938, 0.7314], ["Y", 0.3718, 0.9317, 0.8457], ["Y", 0.1975, 0.8572, 0.6054], ["Al", 0.2699, 0.4238, 0.0103], ["N", 0.2006, 0.8391, 0.8165], ["N", 0.8206, 0.4431, 0.6256], ["O", 0.6297, 0.5524, 0.7592], ["Y", 0.5016, 0.8437, 0.4141], ["O", 0.372, 0.1648, 0.3165], ["N", 0.3985, 0.8673, 0.2678], ["N", 0.6541, 0.2506, 0.3317], ["O", 0.9701, 0.8446, 0.2146], ["Y", 0.415, 0.7459, 0.1263]]}, "run_times": ["r²SCAN and HSE06 on the channel's crystal in our DFT code (8 atoms): 26 s on 16 vCPUs (Intel Xeon).", "melt, quench and vibrations of the glass with PET-MAD, 6 runs (115 atoms): 888 to 2,512 s each on 4 vCPUs (AMD EPYC, Intel Xeon).", "r²SCAN relaxation of the glass in our DFT code, 6 runs (115 atoms): 103 to 400 s each on 16 vCPUs (AMD EPYC, Intel Xeon).", "levels of the glass in our DFT code, once with HSE06 and twice with dielectric-dependent PBE0, 6 runs (115 atoms): 204 to 385 s each on 16 vCPUs (AMD EPYC, Intel Xeon).", "melt and quench of the insulator on the channel with PET-MAD, 10 runs (224 atoms): 1,008 to 1,258 s each on 16 vCPUs (AMD EPYC).", "r²SCAN relaxation of the stack in our DFT code, 10 runs (224 atoms): 82 to 234 s each on 16 vCPUs (AMD EPYC, Intel Xeon)."]}